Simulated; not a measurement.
{"formula": "InCl3", "space_group": "C2/m", "property": "relaxed structure and ground state", "method": {"name": "LAK", "program": "VASP 6.6.1", "in_general": "The crystal is relaxed with density functional theory in VASP, a plane-wave PAW code, using LAK, a meta-GGA functional, with spin. DFT starts from a learned potential's guess (PET-MAD or PET-OMat) where that lies near the starting structure, and from the starting structure too where the guess goes far. A few collinear magnetic orders are tried wherever a moment survives, and the relaxation keeps the starting symmetry unless such an order lowers it. All this is at 0 K, for perfectly ordered crystals, without zero-point energy, spin–orbit coupling, a Hubbard U or long-range dispersion forces. VASP gives the energies, forces and stresses, and our own optimiser moves the atoms and the cell, with the stress corrected for the finite cutoff."}, "structure": {"cell": {"a": 6.538, "b": 11.267, "c": 6.269, "beta": 109.81}, "sites": [["In", "4g", 0, 0.1667, 0], ["Cl", "4i", 0.2218, 0, 0.2487], ["Cl", "8j", 0.2444, 0.1763, 0.7573]], "relaxed_in": "LAK", "starting_structure": "a calculated one from the Materials Cloud three-dimensional crystals database, as copied in the data set Massive Atomic Diversity", "before_relaxation": {"space_group": "C2/m", "cell": {"a": 6.454, "b": 11.174, "c": 6.597, "beta": 108.52}, "sites": [["In", "4g", 0, 0.1666, 0], ["Cl", "4i", 0.2167, 0, 0.2319], ["Cl", "8j", 0.2466, 0.1786, 0.7694]]}}, "values": {"volume_Å3_per_atom": 27.16, "density_g_per_cm3": 3.38, "formation_energy_eV_per_atom": -1.532, "band_gap_eV": 4.2, "least_direct_gap_eV": 4.23, "magnetic_order": "none"}, "notes_on_the_results": {"notes": ["Relaxed InCl₃: space group C2/m, 8 atoms in the primitive cell, 27.16 Å³ per atom, 3.38 g/cm³", "Neighbours: In has 6 Cl at 2.55 Å [InCl₆ octahedron, angles 85 to 93°]. Cl1 has 2 In at 2.55 Å (95° apart). Cl2 has 2 In at 2.55 Å (95° apart). The shortest In–In distance is 3.76 Å.", "The strongest bonds, judged by their lengths, form layers, and the shortest contact between those is Cl–Cl at 3.65 Å.", "Formation energy: −1.532 eV per atom, from tetragonal In (space group I4/mmm) and Cl₂ molecules.", "Magnetism: no moments survive from a start with parallel spins.", "Band gap (LAK): 4.20 eV, indirect, from the zone-boundary point k = (0, 1, 0) to Γ. The least direct gap is 4.23 eV, at Γ. Here k is in the reciprocal axes of the conventional cell."]}, "run_times": {"this_calculation": ["VASP, LAK single point (8 atoms, 3×3×3 k-mesh, spin-polarised, light settings): 3.3 min on 4 vCPUs (AMD EPYC).", "The learned potential PET-OMat, finite-difference Hessian to precondition DFT's relaxation, 2 runs (8 atoms): 14 to 16 s each on 4 vCPUs (Intel Xeon).", "VASP, LAK relaxation (8 atoms, 3×3×3 k-mesh, 5 steps): 9.9 min on 4 vCPUs (AMD EPYC).", "VASP, LAK relaxation (8 atoms, 96 k-points, 3 steps): 5.0 min on 16 vCPUs (AMD EPYC).", "VASP, LAK single point with band energies (8 atoms, 40 k-points, bands at 139 k-points): 11 min on 4 vCPUs (AMD EPYC).", "Together these used 3.0 vCPU-hours."]}}